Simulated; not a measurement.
{"formula": "SrNi2(PO4)2", "space_group": "R-3", "property": "Bader charges", "method": {"name": "r²SCAN+U (U = 2.4 eV on Ni), with Bader's analysis of the density", "program": "our DFT code", "known_error": "In our tests on over 100 crystals, our DFT code's and VASP's mean charges of an element differed by 0.01 e in the median, and by about 0.3 e at most, in perchlorates, where our DFT code's match a calculation with all the electrons."}, "notes": ["Sites are numbered by element in the order of the structure's list, and are given only where an element's atoms differ by 0.05 e or more.", "A Bader charge is not an oxidation state: in a salt it's usually smaller, and in an alloy it also counts how the atoms share the space.", "Our own script averages the atoms' charges, and gives any maximum of the density on a bond between two like atoms of a non-metal or metalloid to those atoms.", "The remaining notes are on the crystal's structure and ground state.", "In our tests on oxides of divalent Mn or Ni, the gap in r²SCAN with a U was mostly too narrow, by up to 1.8 eV.", "r²SCAN+U can choose the wrong magnetic order, or give one to a crystal that really has none."], "caution": "The crystal's structure or ground state is in some doubt; see the notes after the results.", "structure": {"cell": {"a": 4.778, "c": 22.12}, "sites": [["Sr", "3a", 0, 0, 0], ["Ni", "6c", 0, 0, 0.1698], ["P", "6c", 0, 0, 0.4219], ["O", "6c", 0, 0, 0.3537], ["O", "18f", 0.0127, 0.3146, 0.5551]], "relaxed_in": "r²SCAN+U (U = 2.4 eV on Ni)", "starting_structure": "a calculated one from the Open Quantum Materials Database"}, "values": {"mean_charges_e": {"Sr": 1.72, "Ni": 1.39, "P": 3.85, "O": -1.53}, "charges_of_unlike_sites_e": {"O1": -1.57, "O2": -1.51}, "mean_basin_volumes_Å3": {"Sr": 17.5, "Ni": 8.3, "P": 2.8, "O": 13.3}}, "ground_state": {"method": "r²SCAN+U", "program": "our DFT code", "energy_above_hull_meV_per_atom": 0, "magnetic_order": "antiferromagnetic"}, "notes_on_the_results": {"notes": ["The remaining notes are on the crystal's structure and ground state.", "In rougher runs, whose k-points may differ, another magnetic order lies only 0.3 meV per Ni above the one that is given, and has a gap in r²SCAN+U that is about 0.3 eV narrower."]}, "run_times": {"this_property": ["Our DFT code, r²SCAN+U single point with Bader charges (13 atoms, 256 k-points, spin-polarised): 22 s on 16 vCPUs (AMD EPYC)."]}}